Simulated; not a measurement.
{"formula": "MgZn4O5", "space_group": "P3m1", "property": "surface energy and band edges", "of": {"face": "(1 0 -1 0)", "terminations": ["Mg2Zn3O5, with Zn5O5 at 0.94 Å beneath it as cut", "Zn5O5, with Mg2Zn3O5 at 0.94 Å beneath it as cut"]}, "method": {"name": "r²SCAN on a slab, with HSE06 for the band edges that are marked so", "program": "dft", "known_error": "In our tests on ten faces, ionisation energies were on average 0.4 eV off in HSE06 and 0.8 in r²SCAN, and up to 1.1 and 1.7 too low (MgO), and seven faces' affinities 0.3 and 0.4 eV off on average, and up to 0.9 and 1.2; the surface energy is untested."}, "notes": ["The band edges are the crystal's own, and leave out the face's states in the gap, which either side may hold.", "The cut breaks 9.5 Zn–O (1.97 to 1.98 Å) and 2.4 Mg–O (1.96 Å) bonds per nm², for the two new faces together.", "The slab's two sides differ, so its energy and stress are their means, and any pair of numbers is in the order of the terminations.", "The slab is bare and stoichiometric. A learned potential (PET-OMat) chose its cut and starting positions, from which r²SCAN relaxed it, with its middle held. A reconstruction may have been missed.", "The remaining notes are on the crystal's structure and ground state.", "The gap of an oxide of Zn, Cd, In or tetravalent Sn in r²SCAN is often half the real one."], "caution": "Some of these results are doubtful; see the notes after them.", "values": {"mean_surface_energy_J_per_m2": 1.19, "ionisation_energy_eV": [5.61, 6.17], "electron_affinity_eV": [4.15, 4.71], "ionisation_energy_hse06_eV": [6.44, 6.97], "electron_affinity_hse06_eV": [3.71, 4.24], "filled_surface_states_above_valence_top_eV": 0.36, "mean_tensile_surface_stress_averaged_over_directions_N_per_m": -1.4, "outer_atoms_move_out_from_slab_middle_A": [{"Mg": -0.18, "Zn": -0.35, "O": -0.02}, {"Zn": -0.33, "O": -0.04}]}, "measured": ["Measured on Zn0.8Mg0.2O (P63mc): electron affinity 3.7 eV (film, UPS and UV-vis Tauc gap)."], "structure": {"cell": {"a": 3.245, "c": 25.895}, "sites": [["Mg", "1a", 0, 0, 0], ["Mg", "1a", 0, 0, 0.1993], ["Zn", "1a", 0, 0, 0.3981], ["Zn", "1a", 0, 0, 0.5985], ["Zn", "1a", 0, 0, 0.799], ["Zn", "1b", "1/3", "2/3", 0.0984], ["Zn", "1b", "1/3", "2/3", 0.2978], ["Zn", "1b", "1/3", "2/3", 0.4983], ["Zn", "1b", "1/3", "2/3", 0.6988], ["Zn", "1b", "1/3", "2/3", 0.8992], ["O", "1a", 0, 0, 0.1229], ["O", "1a", 0, 0, 0.3215], ["O", "1a", 0, 0, 0.522], ["O", "1a", 0, 0, 0.7224], ["O", "1a", 0, 0, 0.9235], ["O", "1b", "1/3", "2/3", 0.0221], ["O", "1b", "1/3", "2/3", 0.2214], ["O", "1b", "1/3", "2/3", 0.4218], ["O", "1b", "1/3", "2/3", 0.6222], ["O", "1b", "1/3", "2/3", 0.8227]], "relaxed_in": "r²SCAN", "starting_structure": "a calculated one from the Materials Project", "slab": {"atoms": 120, "thickness_A": 16.9, "surface_cell": {"a": 3.25, "b": 25.89, "gamma": 90.0}}}, "ground_state": {"method": "r²SCAN", "program": "dft", "energy_above_hull_meV_per_atom": 22, "magnetic_order": "none"}, "notes_on_the_results": {"notes": ["The surface stress isn't converged with thickness: a thinner slab gives -1.1 N/m."]}, "run_times": {"this_property": ["The learned potential PET-OMat, first guess at the structure, which DFT may not use (20 atoms): 8 s on 4 vCPUs (AMD EPYC).", "The learned potential PET-OMat, screening and relaxations of candidate slabs, 8 runs: from 7 s (at most 128 atoms) to 4.1 min (at most 200 atoms, 5 faces) on 16 vCPUs, summing to 12 min.", "r²SCAN single point, 16 runs: from 20 s (80 atoms, 4 k-points, cell with vacuum) to 7.7 min (120 atoms, 51 k-points, cell with vacuum) on 16 vCPUs (AMD EPYC), summing to 44 min.", "r²SCAN single point, 3 runs (20 atoms): from 28 s (63 k-points) to 29 s (60 k-points) on 4 vCPUs (AMD EPYC), summing to 86 s.", "r²SCAN single point, 2 runs (220 atoms, 30 k-points, cell with vacuum): 11 min each on 32 vCPUs (AMD EPYC).", "r²SCAN single point, 3 runs: from 13 s (20 atoms, 63 k-points) to 2.8 min (80 atoms, 7 k-points, cell with vacuum) on 4 vCPUs, summing to 3.8 min.", "r²SCAN single point (140 atoms, 4 k-points, cell with vacuum): 53 s on 16 vCPUs (AMD EPYC).", "r²SCAN relaxation in a fixed cell (80 atoms, 5 k-points, cell with vacuum, 4 steps): 2.5 min on 4 vCPUs (Intel Xeon 6975P-C).", "r²SCAN relaxation in a fixed cell (140 atoms, 3 k-points, cell with vacuum, 4 steps): 1.7 min on 16 vCPUs (AMD EPYC).", "r²SCAN relaxation in a fixed cell, 2 runs (cell with vacuum): 81 s (120 atoms, 5 k-points, 5 steps) and 2.1 min (220 atoms, 3 k-points, 4 steps) on 16 vCPUs (AMD EPYC).", "r²SCAN single point with band energies, 2 runs (cell with vacuum): 2.7 min (120 atoms, 7 k-points, bands at 16 k-points) and 7.5 min (220 atoms, 4 k-points, bands at 14 k-points) on 16 vCPUs (AMD EPYC).", "r²SCAN single point with band energies, 2 runs (20 atoms, bands at 1 k-point): 9 s (49 k-points) and 21 s (144 k-points) on 4 vCPUs (AMD EPYC).", "HSE06 single point (20 atoms, 144 k-points): 56 s on 16 vCPUs (Intel Xeon 6975P-C).", "HSE06 single point, 2 runs (cell with vacuum): 2.8 min (80 atoms, 4 k-points) and 6.1 min (140 atoms, 3 k-points) on 16 vCPUs (AMD EPYC).", "Together these used 34 vCPU-hours.", "These runs were for 7 cuts of its faces together."]}}